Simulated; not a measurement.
{"material": "amorphous SiO₂/largely crystalline HfO₂ with an oxide layer of 75% Ta and 25% Gd", "family": "dipole layers between amorphous silica and largely crystalline hafnia", "design": {"dopant": "Gd", "codopant": "Ta", "share": 75}, "added_cations_1e14_per_cm2": {"Gd": 1.81, "Ta": 5.44}, "method": "Learned potentials made this structure. NEP89 quenched the two films, and PET-MAD relaxed them, and then, with every mass set to 25 u, melted the middle of the stack at 5000 K, held it at 3200 K for 4.5 ps, cooled it to 1400 K in 9 ps and then to 100 K, and relaxed it. r²SCAN in VASP at 420 eV (PAW, Γ point, dipole correction) then relaxed it for up to 12 steps, towards 0.12 eV/Å. Atoms tagged 0 stayed where the potentials put them, and those tagged 2 moved as one body. A threshold shift is the vacuum step of a blank, which is the same stack with a layer of HfO₂, less this stack's. The learned potential is poor for open 4f shells, so it melted Y in place of Gd, and only the DFT relaxation tells the two apart. There Gd is trivalent, with its 4f electrons held in the core, so their levels are left out of the gap. Our DFT code has no PAW file of Eu, Gd or Yb with 4f in the core, so VASP calculated these cells. The undoped ones are our DFT code's.", "check_against_measurements": "This method missed its check: for six elements, differences between mean shifts were 0.32 V off, where 0.25 was allowed and predicting no change gives 0.44. That supports a large change's direction, and not its size. The other quantities are unchecked. Measured with Gd alone, in other stacks: about −0.35 V from a cap of unknown dose, though +0.11 V without the gate's silicon overlayer (Caraveo-Frescas et al., Applied Physics Letters, 2012).", "limits": "There is no silicon channel, gate metal or fixed charge, and the layer was put at the interface by hand. The potentials have no explicit long-range electrostatics. PET-MAD's energies favour large dipoles more than r²SCAN's do, so it probably exaggerates differences between layers. The slab's free faces can set its gap. The melt's height is fixed by an assumed volume for each oxide, which the added thickness mostly repeats.", "note": "This is one small glass. Its step scatters from glass to glass by 0.6 to 1.2 V, depending on the layer, so only the mean of many is a prediction. A state's shares are of its weight inside VASP's PAW spheres, and another division would give other shares.", "zero_of_the_shifts": "The blank only adds HfO₂ to HfO₂, which should shift nothing, yet its vacuum step lies 0.26 ± 0.05 V from that of the stack with no layer, for an unknown cause. So the zero of these shifts is unsure by about that much, and those from the blank were mostly more negative than the measured ones. This layer's mean shift is negative from the blank and positive from the stack with no layer, so the calculation doesn't show which way it moves a threshold.", "threshold_shift_of_all_cells_V": {"mean": -0.2, "standard_error": 0.069, "cells": 125, "mean_from_the_stack_with_no_layer": 0.067}, "r2SCAN": {"vacuum_step_hafnia_less_silica_eV": -1.83, "slab_gap_eV": 3.791, "highest_filled_state_shares": {"Si": 0.0, "O": 0.93, "Hf": 0.0, "Ta": 0.03, "Gd": 0.03}, "lowest_empty_state_shares": {"Si": 0.0, "O": 0.13, "Hf": 0.18, "Ta": 0.69, "Gd": 0.0}, "threshold_shift_V": 0.136, "largest_force_left_eV_per_angstrom": 0.158, "dopants": {"Gd": {"effective_coordination_number": 4.94, "oxygen_bond_angstrom": 2.274, "share_of_its_oxygens_on_Si": 0.2, "share_of_its_oxygens_on_Hf": 0.5}, "Ta": {"effective_coordination_number": 4.6, "oxygen_bond_angstrom": 1.923, "share_of_its_oxygens_on_Si": 0.15, "share_of_its_oxygens_on_Hf": 0.65}}, "Si_O_Si_bridges": 43, "oxygens_on_one_Si": 10, "O_O_bonds": 0}, "structure_from_the_learned_potentials": {"cell_angstrom": [10.5, 10.5, 30.0], "elements": "Si O O O O O Si O O O O O Si Si O Si O O O Si O O O Si O Si Si Si O O Si Si O Si Si Si O O O Si Si O Si O O Si O O O O O Si O Si O O O O Si O Si O Si O O O O O O O O O O O O O O O Hf Hf O O O O O Hf Hf Hf Hf O O O O O O O Hf O Hf Hf O Hf O Hf Hf O O O O O Hf O O O O O O Hf O O O Hf O O Hf Hf O Hf O O Hf O Hf Hf O Hf O O O O O O Hf Hf O Ta O O Gd Ta O O O O Ta O O Ta O O Gd Ta O O O O O O O Ta", "tags": "11011111001111111000010010000111011000100000100000101010101000101110011111122212122121211121221121222221222111211212211212111112221221221112221111111111111111111111111111", "positions_angstrom": [[1.515, 3.179, 13.497], [3.1, 6.57, 13.541], [5.498, 1.942, 7.994], [7.0, 4.172, 11.473], [0.365, 2.147, 13.014], [5.848, 7.577, 12.152], [2.216, 6.305, 9.657], [9.028, 0.163, 18.922], [8.62, 5.064, 6.895], [3.021, 6.167, 8.201], [4.342, 9.617, 11.692], [9.43, 3.75, 11.396], [5.784, 8.886, 11.227], [9.832, 2.205, 11.76], [2.178, 4.724, 10.082], [9.41, 7.269, 12.89], [4.528, 4.377, 11.228], [2.45, 4.68, 5.992], [6.457, 4.384, 8.223], [3.416, 8.642, 6.456], [3.221, 0.674, 7.634], [8.262, 5.56, 9.494], [1.993, 8.897, 7.251], [6.089, 3.212, 7.172], [2.203, 8.945, 13.235], [8.752, 9.887, 7.517], [2.376, 6.126, 6.686], [6.188, 8.374, 8.006], [5.011, 3.895, 6.169], [3.587, 2.151, 10.108], [3.167, 3.622, 10.813], [8.189, 10.123, 12.636], [9.232, 0.253, 6.217], [8.349, 4.931, 11.018], [2.093, 7.333, 12.55], [0.744, 7.982, 7.778], [3.233, 3.182, 7.987], [9.786, 8.64, 7.689], [0.964, 7.308, 9.261], [7.53, 5.58, 8.01], [8.826, 3.444, 6.796], [0.48, 1.343, 7.835], [0.002, 1.269, 6.275], [3.533, 9.895, 5.425], [2.666, 7.109, 11.035], [3.462, 3.5, 6.388], [7.404, 2.807, 6.324], [4.726, 8.61, 7.389], [8.807, 0.345, 8.836], [3.287, 2.171, 5.481], [8.706, 6.232, 11.891], [3.953, 1.818, 8.536], [2.492, 2.895, 14.798], [2.821, 0.724, 6.028], [3.408, 0.752, 13.759], [9.991, 2.781, 5.868], [8.745, 1.088, 12.149], [9.069, 2.975, 8.338], [5.668, 4.101, 12.37], [6.768, 6.92, 7.588], [9.789, 1.638, 8.895], [0.836, 6.633, 6.848], [3.725, 9.812, 13.183], [7.237, 9.408, 7.343], [6.945, 9.921, 11.613], [10.48, 1.743, 10.336], [2.418, 3.346, 12.202], [3.229, 7.18, 5.774], [1.272, 0.677, 5.514], [0.537, 7.019, 12.738], [7.83, 10.157, 14.18], [5.949, 8.564, 9.622], [3.702, 5.415, 20.849], [6.311, 5.41, 20.808], [3.21, 3.266, 19.03], [10.154, 5.378, 24.526], [2.097, 5.384, 24.565], [7.665, 3.635, 22.757], [5.668, 5.251, 16.802], [0.949, 0.128, 24.146], [9.046, 1.901, 20.917], [10.191, 3.627, 22.568], [2.098, 8.877, 24.565], [7.638, 5.391, 17.108], [4.898, 5.39, 24.507], [10.419, 0.154, 20.388], [3.529, 8.882, 23.03], [4.935, 3.756, 20.335], [2.768, 5.588, 18.917], [5.051, 3.652, 15.845], [4.9, 1.889, 24.508], [3.717, 8.89, 20.894], [10.191, 7.129, 22.569], [4.94, 7.134, 22.548], [3.499, 1.369, 16.687], [6.655, 7.022, 18.887], [8.782, 5.385, 23.053], [1.041, 8.936, 20.626], [8.781, 1.885, 23.052], [0.949, 7.13, 24.147], [7.667, 7.137, 22.757], [6.19, 0.138, 24.14], [4.898, 8.887, 24.504], [2.478, 8.898, 19.161], [0.95, 3.629, 24.147], [2.411, 0.13, 22.747], [4.939, 3.633, 22.552], [4.162, 1.9, 20.952], [1.079, 5.018, 20.165], [9.118, 5.348, 20.971], [6.191, 3.636, 24.14], [0.177, 10.236, 15.615], [4.816, 5.062, 18.574], [7.338, 5.387, 24.57], [6.586, 1.031, 19.772], [2.413, 3.633, 22.75], [10.154, 8.886, 24.524], [7.826, 8.715, 18.944], [10.352, 5.076, 16.778], [2.1, 1.879, 24.565], [1.007, 2.08, 20.354], [6.191, 7.137, 24.137], [6.289, 8.908, 20.446], [8.763, 8.463, 17.026], [5.233, 7.141, 20.381], [5.016, 6.96, 13.86], [7.995, 1.91, 17.188], [3.53, 1.882, 23.033], [7.341, 1.889, 24.575], [7.663, 0.139, 22.758], [9.177, 6.683, 16.317], [7.338, 8.888, 24.571], [3.529, 5.384, 23.032], [5.052, 0.069, 20.48], [2.41, 7.132, 22.745], [8.781, 8.888, 23.051], [1.354, 0.174, 18.8], [2.628, 5.192, 16.903], [3.869, 7.377, 18.857], [4.938, 0.135, 22.551], [10.158, 1.879, 24.521], [10.189, 0.126, 22.566], [10.45, 7.128, 20.412], [7.758, 5.328, 19.352], [9.064, 8.808, 20.792], [2.537, 1.672, 18.24], [6.719, 3.47, 19.277], [8.845, 6.944, 14.386], [4.801, 9.798, 16.588], [1.292, 4.167, 16.135], [0.59, 7.47, 15.724], [3.891, 0.022, 18.803], [0.744, 4.405, 14.27], [9.152, 6.898, 18.936], [1.436, 9.001, 15.362], [5.706, 0.903, 15.43], [2.604, 9.073, 16.825], [8.005, 1.967, 18.992], [5.322, 6.914, 15.854], [9.201, 8.823, 12.436], [8.35, 10.479, 16.165], [10.425, 3.576, 20.554], [5.303, 2.724, 13.183], [5.77, 5.184, 13.552], [1.183, 2.627, 17.275], [4.519, 8.992, 14.348], [9.257, 3.632, 19.052], [1.392, 7.152, 18.916], [6.654, 9.698, 17.61], [4.502, 2.14, 14.835]]}, "structure_after_r2SCAN": {"cell_angstrom": [10.5, 10.5, 30.0], "elements": "Si O O O O O Si O O O O O Si Si O Si O O O Si O O O Si O Si Si Si O O Si Si O Si Si Si O O O Si Si O Si O O Si O O O O O Si O Si O O O O Si O Si O Si O O O O O O O O O O O O O O O Hf Hf O O O O O Hf Hf Hf Hf O O O O O O O Hf O Hf Hf O Hf O Hf Hf O O O O O Hf O O O O O O Hf O O O Hf O O Hf Hf O Hf O O Hf O Hf Hf O Hf O O O O O O Hf Hf O Ta O O Gd Ta O O O O Ta O O Ta O O Gd Ta O O O O O O O Ta", "tags": "11011111001111111000010010000111011000100000100000101010101000101110011111122212122121211121221121222221222111211212211212111112221221221112221111111111111111111111111111", "positions_angstrom": [[1.598, 3.272, 13.402], [3.055, 6.738, 13.457], [5.498, 1.942, 7.994], [7.006, 4.248, 11.324], [0.416, 2.244, 13.0], [5.93, 7.783, 12.152], [2.202, 6.293, 9.609], [9.579, 0.334, 18.524], [8.62, 5.064, 6.895], [3.021, 6.167, 8.201], [4.418, 9.757, 11.468], [9.45, 3.812, 11.389], [5.866, 9.024, 11.14], [9.875, 2.279, 11.75], [2.065, 4.712, 10.001], [9.506, 7.359, 12.685], [4.506, 4.458, 10.971], [2.45, 4.68, 5.992], [6.457, 4.384, 8.223], [3.416, 8.642, 6.456], [3.221, 0.674, 7.634], [8.329, 5.596, 9.44], [1.993, 8.897, 7.251], [6.089, 3.212, 7.172], [2.2, 9.076, 12.805], [8.752, 9.887, 7.517], [2.376, 6.126, 6.686], [6.188, 8.374, 8.006], [5.011, 3.895, 6.169], [3.566, 2.131, 10.093], [3.138, 3.65, 10.674], [8.263, 10.165, 12.521], [9.232, 0.253, 6.217], [8.384, 4.984, 10.956], [2.128, 7.427, 12.331], [0.744, 7.982, 7.778], [3.233, 3.182, 7.987], [9.786, 8.64, 7.689], [0.953, 7.308, 9.262], [7.53, 5.58, 8.01], [8.826, 3.444, 6.796], [0.48, 1.343, 7.835], [0.002, 1.269, 6.275], [3.533, 9.895, 5.425], [2.825, 7.101, 10.895], [3.462, 3.5, 6.388], [7.404, 2.807, 6.324], [4.726, 8.61, 7.389], [8.807, 0.345, 8.836], [3.287, 2.171, 5.481], [8.666, 6.292, 11.833], [3.953, 1.818, 8.536], [2.668, 3.01, 14.636], [2.821, 0.724, 6.028], [3.41, 0.89, 13.483], [9.991, 2.781, 5.868], [8.798, 1.173, 12.183], [9.069, 2.975, 8.338], [5.629, 4.182, 12.128], [6.768, 6.92, 7.588], [9.789, 1.638, 8.895], [0.836, 6.633, 6.848], [3.667, 9.958, 12.878], [7.237, 9.408, 7.343], [7.006, 10.082, 11.5], [10.492, 1.776, 10.33], [2.459, 3.412, 12.093], [3.229, 7.18, 5.774], [1.272, 0.677, 5.514], [0.587, 7.055, 12.381], [7.961, 10.039, 14.077], [6.015, 8.567, 9.6], [4.281, 5.578, 20.46], [6.852, 5.549, 20.423], [3.781, 3.512, 18.691], [10.736, 5.519, 24.114], [2.679, 5.525, 24.153], [8.247, 3.777, 22.345], [6.11, 5.324, 16.361], [1.531, 0.27, 23.734], [9.635, 2.031, 20.529], [10.774, 3.769, 22.157], [2.68, 9.019, 24.154], [8.05, 5.53, 16.762], [5.481, 5.531, 24.095], [10.948, 0.27, 20.006], [4.112, 9.024, 22.619], [5.488, 3.907, 19.944], [3.344, 5.749, 18.556], [5.42, 3.668, 15.551], [5.482, 2.03, 24.097], [4.277, 9.032, 20.528], [10.773, 7.271, 22.157], [5.522, 7.276, 22.137], [3.814, 1.52, 16.428], [7.228, 7.203, 18.573], [9.364, 5.527, 22.641], [1.556, 9.053, 20.272], [9.364, 2.027, 22.641], [1.532, 7.272, 23.736], [8.25, 7.279, 22.346], [6.772, 0.279, 23.729], [5.481, 9.028, 24.093], [3.007, 9.027, 18.829], [1.533, 3.771, 23.736], [2.993, 0.271, 22.336], [5.521, 3.774, 22.141], [4.671, 2.034, 20.527], [1.643, 5.154, 19.782], [9.666, 5.484, 20.569], [6.774, 3.778, 23.728], [0.757, 10.324, 15.301], [5.41, 5.24, 18.17], [7.921, 5.529, 24.158], [7.157, 1.195, 19.497], [2.996, 3.774, 22.339], [10.737, 9.027, 24.113], [8.352, 8.89, 18.62], [10.802, 5.273, 16.698], [2.683, 2.02, 24.153], [1.6, 2.232, 19.944], [6.774, 7.279, 23.726], [6.828, 9.068, 20.104], [9.271, 8.63, 16.755], [5.791, 7.295, 20.009], [4.997, 7.071, 13.704], [8.439, 2.067, 16.804], [4.113, 2.024, 22.622], [7.924, 2.03, 24.163], [8.246, 0.28, 22.347], [9.649, 6.833, 16.109], [7.921, 9.03, 24.159], [4.112, 5.526, 22.621], [5.608, 0.207, 20.091], [2.993, 7.274, 22.334], [9.364, 9.03, 22.64], [1.871, 0.289, 18.494], [3.126, 5.353, 16.566], [4.429, 7.534, 18.501], [5.52, 0.277, 22.14], [10.741, 2.021, 24.11], [10.772, 0.267, 22.154], [10.991, 7.246, 20.01], [8.258, 5.469, 18.958], [9.611, 8.967, 20.398], [3.025, 1.846, 18.064], [7.242, 3.613, 18.909], [9.139, 7.078, 14.236], [5.292, 9.76, 16.322], [1.685, 4.332, 15.978], [1.022, 7.569, 15.436], [4.419, 0.149, 18.456], [0.903, 4.536, 14.171], [9.695, 7.014, 18.542], [1.999, 9.044, 15.1], [5.845, 0.876, 14.98], [3.051, 9.12, 16.662], [8.534, 2.115, 18.612], [5.668, 7.092, 15.578], [9.259, 8.891, 12.177], [8.965, 10.619, 15.855], [10.975, 3.723, 20.146], [5.337, 2.781, 12.883], [5.624, 5.284, 13.308], [1.622, 2.844, 17.188], [4.234, 9.07, 14.175], [9.763, 3.764, 18.672], [1.954, 7.276, 18.591], [7.185, 9.899, 17.329], [4.656, 2.194, 14.592]]}, "run_times": ["melt and quench of 2 cells with the learned potential PET-MAD, 64 runs (170 atoms): 2,797 to 6,468 s each on 4 vCPUs (AMD EPYC, Intel Xeon).", "r²SCAN relaxation in VASP, 127 runs (170 atoms): 1,144 to 11,300 s each on 16 vCPUs (AMD EPYC, Intel Xeon).", "HSE06 single point in VASP, 4 runs (170 atoms): 1,618 to 2,633 s each on 16 vCPUs (AMD EPYC)."]}